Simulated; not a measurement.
{"formula": "La5Rh2In2", "space_group": "Cmce", "property": "Bader charges", "method": {"name": "r²SCAN, with Bader's analysis of the density", "program": "our DFT code", "known_error": "In our tests on over 100 crystals, our DFT code's and VASP's mean charges of an element differed by 0.01 e in the median, and by about 0.3 e at most, in perchlorates, where our DFT code's match a calculation with all the electrons."}, "notes": ["Sites are numbered by element in the order of the structure's list, and are given only where an element's atoms differ by 0.05 e or more.", "A Bader charge is not an oxidation state: in a salt it's usually smaller, and in an alloy it also counts how the atoms share the space.", "Our own script averages the atoms' charges, and gives any maximum of the density on a bond between two like atoms of a non-metal or metalloid to those atoms.", "Electrons between the atoms, as in an electride, count as an atom's unless the density has a maximum there."], "structure": {"cell": {"a": 16.39, "b": 7.154, "c": 9.075}, "sites": [["La", "4a", 0, 0, 0], ["La", "16g", 0.1201, 0.1457, 0.3211], ["Rh", "8f", 0, 0.1433, 0.615], ["In", "8d", 0.2122, 0, 0]], "relaxed_in": "r²SCAN", "starting_structure": "a calculated one from the Alexandria database"}, "values": {"mean_charges_e": {"La": 1.16, "Rh": -1.65, "In": -1.25}, "charges_of_unlike_sites_e": {"La1": 1.0, "La2": 1.2}, "mean_basin_volumes_Å3": {"La": 25.6, "Rh": 28.2, "In": 40.7}}, "ground_state": {"method": "r²SCAN", "program": "our DFT code", "energy_above_hull_meV_per_atom": 82, "magnetic_order": "none"}, "run_times": {"this_property": ["Our DFT code, r²SCAN single point with Bader charges (18 atoms, 160 k-points): 31 s on 16 vCPUs (Intel Xeon)."]}}